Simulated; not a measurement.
{"formula": "C13H4F5N", "space_group": "P-1", "property": "refractive index and optical absorption", "method": {"name": "r²SCAN+rVV10 by independent particles, moved to HSE06's gap, without excitons, local fields, phonons or spin–orbit coupling", "program": "dft", "known_error": "In our tests on three crystals of molecules or rare-gas atoms the refractive index was 6 to 9% too high, partly because their relaxed cells are denser than the measured ones."}, "notes": ["Local fields, which are strong in a molecule or a molecular ion, would lower the index most along its bonds, and can halve the birefringence.", "The onsets rest on HSE06's gap, which is too narrow in such crystals, and leave out excitons, which lower a real edge and so take back much of that error, or reverse it. In our two tests, that gap lay 0.3 and 0.4 eV above the measured edge of absorption."], "caution": "The crystal's structure or ground state is in some doubt; see the notes after the results.", "values": {"refractive_index_at_long_wavelengths": 1.95, "electronic_permittivity": 3.79, "refractive_index_at_589_nm": 2.11, "refractive_index_at_589_nm_by_polarisation": {"at 37° from b": 1.5, "at 33° from a": 2.13, "at 18° from c": 2.56}, "birefringence_at_long_wavelengths": 0.854, "birefringence_at_589_nm": 1.066, "abbe_number": null, "onset_of_direct_absorption_at_1_per_μm_eV": 2.57, "onset_above_band_gap_eV": 0.0, "onset_of_direct_absorption_at_10_per_μm_eV": 2.68, "direct_absorption_at_589_nm_per_μm": 0, "efficiency_of_an_ideal_solar_cell_0.5_μm_thick_by_direct_absorption_percent": 10.4}, "structure": {"cell": {"a": 5.864, "b": 8.003, "c": 10.534, "alpha": 81.88, "beta": 78.16, "gamma": 85.31}, "sites": [["C", "2i", 0.0549, 0.3824, 0.2967], ["C", "2i", 0.0756, 0.3046, 0.0804], ["C", "2i", 0.0691, 0.1488, 0.6591], ["C", "2i", 0.0819, 0.228, 0.8672], ["C", "2i", 0.1452, 0.8378, 0.0817], ["C", "2i", 0.1542, 0.9148, 0.2945], ["C", "2i", 0.1498, 0.766, 0.8777], ["C", "2i", 0.1699, 0.3783, 0.1709], ["C", "2i", 0.1655, 0.6885, 0.6611], ["C", "2i", 0.1895, 0.2987, 0.9515], ["C", "2i", 0.1881, 0.2188, 0.7344], ["C", "2i", 0.2586, 0.9096, 0.1666], ["C", "2i", 0.2637, 0.7609, 0.7455], ["H", "2i", 0.2366, 0.9687, 0.361], ["H", "2i", 0.3604, 0.3488, 0.9176], ["H", "2i", 0.3599, 0.2657, 0.6944], ["H", "2i", 0.4269, 0.9629, 0.127], ["N", "2i", 0.2547, 0.835, 0.957], ["F", "2i", 0.1436, 0.4548, 0.3802], ["F", "2i", 0.1675, 0.1357, 0.5333], ["F", "2i", 0.2749, 0.6824, 0.538], ["F", "2i", 0.3748, 0.4506, 0.1314], ["F", "2i", 0.4703, 0.8281, 0.7022]], "relaxed_in": "r²SCAN+rVV10", "starting_structure": "a measured one from the Crystallography Open Database"}, "ground_state": {"method": "r²SCAN+rVV10", "program": "dft", "energy_above_hull_meV_per_atom": 323, "magnetic_order": "none"}, "notes_on_the_results": {"notes": ["Every transition is moved up by 0.64 eV, which makes the least direct gap 2.57 eV, as in HSE06. That is also its band gap.", "The transition across r²SCAN+rVV10's least direct gap, at Γ, is weak: its Kane energy 2|p|²/m is 0.37 eV, as a mean over polarisations. The first transition at that point whose mean Kane energy is 1 eV or more lies 1.14 eV higher.", "Some polarisation reaches 1 per μm at 2.57 eV, and each has done so by 3.73 eV. But they don't all reach it at once until 4.11 eV.", "Up to 10 eV, the mean ε₂, smoothed by 0.1 eV, has 7 peaks, of which the lowest in energy and the most prominent are 1.4 at 2.7 eV, 7.7 at 4.1 eV, 9.2 at 4.5 eV and 2.1 at 5.4 eV.", "The mean index rises by 0.3455 from 656 to 486 nm, for an Abbe number of 3.2, which doesn't count, since the crystal absorbs at or near those wavelengths.", "Sunlight (AM1.5G) offers 5.4 mA/cm² above the band gap of 2.57 eV, of which a film 500 nm thick on a mirror, with no reflection at its front, absorbs 5.0. With only the radiative loss of a perfect absorber with that gap, a film's efficiency would be 10.4%.", "The remaining notes are on the crystal's structure and ground state.", "Its volume ends 7% smaller than in the measured structure from which it began. The calculation leaves out thermal and zero-point expansion.", "In our tests on crystals of molecules, so narrow a gap in r²SCAN+rVV10 was typically 25 to 40% narrower than HSE06's, which may itself be too narrow."]}, "run_times": {"this_property": ["HSE06 single point with band energies (46 atoms, 24 k-points, bands at 4 k-points): 56 s on 32 vCPUs (Intel Xeon).", "r²SCAN+rVV10 single point with independent-particle optics (46 atoms, 40 k-points, 210 bands, k·p interpolation between the k-points): 48 s on 16 vCPUs (Intel Xeon).", "r²SCAN+rVV10 single point with independent-particle optics (46 atoms, 40 k-points, 1 k-point for the optics, 61 empty bands): 48 s on 16 vCPUs (Intel Xeon).", "Together these used 55 vCPU-minutes."]}}